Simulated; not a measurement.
{"formula": "Ag", "space_group": "Fm-3m", "property": "relaxed structure and ground state", "method": {"name": "r²SCAN", "program": "dft", "in_general": "The crystal is relaxed with density functional theory in a plane-wave PAW code, using r²SCAN, a meta-GGA functional, with spin. DFT starts from a learned potential's guess (PET-MAD or PET-OMat) where that lies near the starting structure, and from the starting structure too where the guess goes far. A few collinear magnetic orders are tried wherever a moment survives, and the relaxation keeps the starting symmetry unless such an order lowers it. All this is at 0 K, for perfectly ordered crystals, without zero-point energy, spin–orbit coupling, a Hubbard U or long-range dispersion forces."}, "structure": {"cell": {"a": 4.105}, "sites": [["Ag", "4a", 0, 0, 0]], "relaxed_in": "r²SCAN", "starting_structure": "a measured one from the Crystallography Open Database", "before_relaxation": {"space_group": "Fm-3m", "cell": {"a": 4.086}, "sites": [["Ag", "4a", 0, 0, 0]]}}, "values": {"volume_Å3_per_atom": 17.3, "density_g_per_cm3": 10.36, "formation_energy_eV_per_atom": 0.002, "cohesive_energy_eV_per_atom": 2.87, "band_gap_eV": 0.0, "magnetic_order": "none"}, "measured": ["Measured at 293 K: a = 4.086 Å (Suh et al., Journal of Materials Science, 1988; COD 9013045). The relaxed volume is 1.4% larger."], "notes_on_the_results": {"notes": ["Relaxed Ag: space group Fm-3m, 1 atom in the primitive cell, 17.30 Å³ per atom, 10.36 g/cm³", "Neighbours: Ag has 12 Ag at 2.90 Å [cuboctahedron].", "Formation energy: 0.002 eV per atom, from fcc Ag (space group Fm-3m).", "Magnetism: no moments. No lower state came from starting with parallel spins.", "Band gap (r²SCAN): none, so it is a metal. The density of states at the Fermi level, averaged over about 0.1 eV, is 0.26 per eV per atom."]}, "run_times": {"this_calculation": ["r²SCAN single point, 3 runs (1 atom): from 1 s (8×8×8 k-mesh, spin-polarised) to 3 s (15×15×15 k-mesh, spin-polarised, light settings) on 4 vCPUs (Intel Xeon), summing to 5 s.", "r²SCAN relaxation, 2 runs (1 atom, 4 steps): 6 s (17×17×17 k-mesh) and 6 s (23×23×23 k-mesh) on 4 vCPUs (Intel Xeon).", "r²SCAN single point with band energies (1 atom, 14×14×14 k-mesh, bands at 376 k-points): 2 s on 4 vCPUs (Intel Xeon).", "Together these used 76 vCPU-seconds."]}}